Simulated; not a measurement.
{"formula": "NbTe3", "space_group": "Cmcm", "property": "relaxed structure and formation energy", "method": {"name": "r²SCAN+rVV10", "program": "dft", "known_error": "On layered crystals in our tests, it missed measured formation enthalpies by 0.08 eV per atom and volumes by 1.9% on average. Its competing phases and elements may have used any of our builds. Put on one zero, their energies agreed within 0.13 meV per atom in nine of ten, but about one magnetic run in fifty ended in another state."}, "notes": ["A learned potential took the relaxation's first steps, and DFT finished it. No distortion of lower symmetry was looked for, except any that an order of spins or orbitals brings, so the crystal may be unstable against one.", "The values with spin–orbit coupling rest on a further run, with no atom moved. All the others leave it out.", "The hull is built from a list of measured and predicted phases of these elements, in the same method. Most of those were relaxed by a learned potential and then loosely by DFT, which in a few left the potential's cell as it was.", "In our tests the cohesive energies of 22 transition metals missed by 0.4 eV per atom on average, and a compound carries its elements' errors in proportion.", "The states at the Fermi level are averaged over about 0.1 eV.", "A label such as Te1 counts that element's sites, in the structure's order.", "The formation energy is relative to bcc Nb and trigonal Te."], "values": {"formation_energy_eV_per_atom": -0.429, "energy_above_hull_meV_per_atom": 17, "cohesive_energy_eV_per_atom": 4.0, "band_gap_eV": 0.0, "states_at_fermi_level_per_eV_per_atom": 0.41, "unenhanced_sommerfeld_coefficient_mJ_per_K2_per_mol_of_atoms": 0.97, "density_g_per_cm3": 7.37, "volume_Å3_per_atom": 26.81, "magnetic_order": "none", "formation_energy_with_spin_orbit_eV_per_atom": -0.428, "band_gap_with_spin_orbit_eV": 0.0, "states_at_fermi_level_with_spin_orbit_per_eV_per_atom": 0.42, "dimensions_of_bonding": 2, "is_polar": false, "nearest_neighbours_Å": {"Nb–Te": 2.8}, "neighbours": {"Nb": "8 Te (2 at 2.80, 4 at 2.87 and 2 at 3.00 Å)", "Te1": "2 Nb at 2.80 Å (81° apart) and 4 Te at 3.42 Å", "Te2": "3 Nb (2 at 2.87 and 1 at 3.00 Å) and 5 Te (1 at 3.22, 2 at 3.42 and 2 at 3.48 Å)"}, "shortest_distances_of_other_pairs_Å": {"Nb–Nb": 3.64}, "lowest_mixture_of_other_formulas": [{"formula": "NbTe4", "space_group": "P4/ncc", "share_of_atoms": 0.625, "formation_energy_eV_per_atom": -0.385, "structure_is_from": "the Materials Project"}, {"formula": "NbTe2", "space_group": "C2/m", "share_of_atoms": 0.375, "formation_energy_eV_per_atom": -0.547, "structure_is_from": "the Materials Project"}], "energy_above_that_mixture_meV_per_atom": 17}, "structure": {"cell": {"a": 3.638, "b": 13.539, "c": 8.71}, "sites": [["Nb", "4c", 0, 0.238, 0.25], ["Te", "4c", 0, 0.5807, 0.25], ["Te", "8f", 0, 0.1488, 0.5649]], "relaxed_in": "r²SCAN+rVV10", "before_relaxation": {"source": "a calculated one from the Alexandria database", "space_group": "Cmcm", "cell": {"a": 3.648, "b": 13.748, "c": 8.735}, "sites": [["Nb", "4c", 0, 0.2373, 0.25], ["Te", "4c", 0, 0.5813, 0.25], ["Te", "8f", 0, 0.1494, 0.5642]]}}, "notes_on_the_results": {"notes": ["Through its 8 Te, Nb shares faces with 2 Nb, and edges with 4 Nb.", "The strongest bonds, judged by their lengths, form layers, and the shortest contact between those is Te–Te at 3.94 Å.", "Another structure of this formula, one built by analogy with a form of NbSe₃, in space group P2_1/m, lies 2 meV per atom below the crystal, which counts as a tie, and its volume is about 3% larger.", "The relaxed crystal is itself among the listed phases, one from Alexandria.", "No lower state came from starting with parallel or opposed spins."]}, "run_times": {"relaxation_and_ground_state": ["The learned potential PET-MAD, first guess at the structure, which DFT may not use (8 atoms): 13 s on 4 vCPUs (AMD EPYC).", "r²SCAN+rVV10 single point, 11 runs: from 6 s (8 atoms, 160 k-points, light settings) to 32 s (16 atoms, 72 k-points, spin-polarised, light settings) on 4 vCPUs, summing to 3.2 min.", "r²SCAN+rVV10 relaxation (8 atoms, 240 k-points, 10 steps): 68 s on 4 vCPUs (Intel Xeon Platinum 8488C).", "r²SCAN+rVV10 relaxation (8 atoms, 450 k-points, 7 steps): 28 s on 16 vCPUs (Intel Xeon).", "r²SCAN+rVV10 single point with band energies (8 atoms, 270 k-points, bands at 208 k-points): 24 s on 4 vCPUs (Intel Xeon 6975P-C).", "r²SCAN+rVV10 single point with density of states (8 atoms, 108 k-points, 864-point k-mesh for the density of states): 39 s on 4 vCPUs (Intel Xeon Platinum 8259CL).", "r²SCAN+rVV10+SOC single point with density of states (8 atoms, 108 k-points, 864-point k-mesh for the density of states): 4 s on one H100 GPU.", "Together these used 30 vCPU-minutes and 4 s of an H100."]}}